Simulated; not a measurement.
{"material": "amorphous GaLaO₃ on GaN", "family": "amorphous insulators on GaN and silicon carbide", "design": {"channel": "GaN", "host": "Ga", "guest": "La", "share": 0.5, "nitrogen": 0}, "what": "one periodic stack of amorphous GaLaO₃ and GaN(0001), with two interfaces", "formula": "Ga142La22H18N120O75", "method": "Quenched from the melt with the learned potential PET-MAD, and partly relaxed in r²SCAN with the channel's inner planes held. The barriers use this stack's line-up, HSE06 edges for the channel, and dielectric-dependent PBE0 edges for the vibrating glass. The channel is two mirrored halves, whose backs are capped with hydrogen and face each other across a gap.", "check_against_measurements": {"summary": "Barriers for holes were compared with 18 photoemission values from three groups, mostly of simple oxides on GaN. A change of insulator within one group's values was 0.63 eV off, against 1.03 eV for predicting no change, but among the metal oxides alone it was hardly better than predicting no change. Barriers for electrons failed the same check (1.6 eV off, no better than no change), and oxynitrides, the interface's own dipole and the other properties are unchecked.", "properties": {"barrier for holes": {"bar": "missed, with an error in a change of 0.63 eV, where 0.5 was allowed and predicting no change gives 1.03", "least_change_taken_as_resolved": "0.65 eV"}}, "failed": {"barrier for electrons": "an error in a change of 1.63 eV, against a bar of 0.50 and 1.60 for predicting no change"}}, "known_limit": "Against 12 measured cases on GaN and SiC, ten of this method's conduction edges were within about 0.8 eV, as often high as low. MgO's was about 3 eV too low, and that of an oxide of Al and Ti 1.5 eV too high. So a change in the barrier for electrons between insulators was no better than predicting none.", "caveats": ["By our own rule, a cell is partly crystallised if its cations' strongest Bragg peak is over half a perfect crystal's. Glassy ones have 0.15 to 0.4 of it, and some lie between.", "The hybrid's gaps of these glasses can miss those of real films by about 2 eV either way. Silica's is 9.9 eV against a measured 8.9 (Afanas'ev and Stesmans, 2000), and MgO's barriers on GaN are 2.3 eV for holes and 0.1 for electrons, against a measured 1.2 and 2.8 (Supardan and colleagues, 2019)."], "against_photoemission": "This very pair wasn't compared. In the check's Ga₂O₃ on GaN, the insulator's conduction edge over the channel's valence edge is 0.38 eV below one group's measured value, and the barrier for holes is within 0.1 eV of one group's measured value. In the check's La₂O₃ on GaN, the barrier for holes is 0.97 eV below one group's measured value. This design may miss by another amount.", "quench_ps": 13.8, "partly_crystallised": false, "strongest_bragg_peak_of_the_cations": 0.248, "barriers_ev": {"electrons": 1.126, "holes": 0.996}, "r2scan_gap_at_one_k_point_ev": 2.362, "largest_force_left_ev_angstrom": 0.211, "structure_from_learned_potential": {"lattice_angstrom": [[9.567, 5.524, 0.0], [-9.567, 5.524, 0.0], [0.0, 0.0, 46.883]], "sites_fractional": [["Ga", 0.998, 0.4977, 0.5972], ["Ga", 0.1648, 0.8338, 0.5973], ["Ga", 0.9994, 0.9976, 0.5982], ["Ga", 0.1673, 0.3329, 0.5961], ["Ga", 0.3313, 0.6642, 0.5957], ["Ga", 0.3346, 0.1658, 0.5998], ["Ga", 0.4962, 0.4955, 0.5963], ["Ga", 0.6659, 0.8312, 0.6001], ["Ga", 0.5001, 0.0006, 0.5968], ["Ga", 0.6625, 0.3305, 0.5996], ["Ga", 0.834, 0.6652, 0.5979], ["Ga", 0.8351, 0.1647, 0.6015], ["N", 0.1639, 0.6659, 0.5839], ["N", 0.3329, 1.0, 0.5843], ["N", 0.1678, 0.1655, 0.5851], ["N", 0.3315, 0.4988, 0.5834], ["N", 0.5007, 0.8323, 0.5852], ["N", 0.4989, 0.3304, 0.5842], ["N", 0.6661, 0.6658, 0.5849], ["N", 0.8311, 0.9973, 0.5858], ["N", 0.6701, 0.1664, 0.586], ["N", 0.8304, 0.4964, 0.5852], ["N", 0.9984, 0.8319, 0.5846], ["N", 0.998, 0.33, 0.5847], ["Ga", 0.1659, 0.6667, 0.5425], ["Ga", 0.3333, 0.0005, 0.5429], ["Ga", 0.1674, 0.1662, 0.5432], ["Ga", 0.3331, 0.4996, 0.542], ["Ga", 0.5011, 0.8336, 0.543], ["Ga", 0.4999, 0.3323, 0.5429], ["Ga", 0.6669, 0.6672, 0.5432], ["Ga", 0.8328, 0.9999, 0.5438], ["Ga", 0.6682, 0.1673, 0.5437], ["Ga", 0.8324, 0.4992, 0.5432], ["Ga", 0.9997, 0.8333, 0.5428], ["Ga", 0.9989, 0.3322, 0.5431], ["N", 0.0, 0.5, 0.5294], ["N", 0.1667, 0.8333, 0.5294], ["N", 0.0, 0.0, 0.5294], ["N", 0.1667, 0.3333, 0.5294], ["N", 0.3333, 0.6667, 0.5294], ["N", 0.3333, 0.1667, 0.5294], ["N", 0.5, 0.5, 0.5294], ["N", 0.6667, 0.8333, 0.5294], ["N", 0.5, 0.0, 0.5294], ["N", 0.6667, 0.3333, 0.5294], ["N", 0.8333, 0.6667, 0.5294], ["N", 0.8333, 0.1667, 0.5294], ["Ga", 0.0, 0.5, 0.4877], ["Ga", 0.1667, 0.8333, 0.4877], ["Ga", 0.0, 0.0, 0.4877], ["Ga", 0.1667, 0.3333, 0.4877], ["Ga", 0.3333, 0.6667, 0.4877], ["Ga", 0.3333, 0.1667, 0.4877], ["Ga", 0.5, 0.5, 0.4877], ["Ga", 0.6667, 0.8333, 0.4877], ["Ga", 0.5, 0.0, 0.4877], ["Ga", 0.6667, 0.3333, 0.4877], ["Ga", 0.8333, 0.6667, 0.4877], ["Ga", 0.8333, 0.1667, 0.4877], ["N", 0.1667, 0.6667, 0.474], ["N", 0.3333, 1.0, 0.474], ["N", 0.1667, 0.1667, 0.474], ["N", 0.3333, 0.5, 0.474], ["N", 0.5, 0.8333, 0.474], ["N", 0.5, 0.3333, 0.474], ["N", 0.6667, 0.6667, 0.474], ["N", 0.8333, 1.0, 0.474], ["N", 0.6667, 0.1667, 0.474], ["N", 0.8333, 0.5, 0.474], ["N", 0.0, 0.8333, 0.474], ["N", 1.0, 0.3333, 0.474], ["Ga", 0.1667, 0.6667, 0.4323], ["Ga", 0.3333, 1.0, 0.4323], ["Ga", 0.1667, 0.1667, 0.4323], ["Ga", 0.3333, 0.5, 0.4323], ["Ga", 0.5, 0.8333, 0.4323], ["Ga", 0.5, 0.3333, 0.4323], ["Ga", 0.6667, 0.6667, 0.4323], ["Ga", 0.8333, 1.0, 0.4323], ["Ga", 0.6667, 0.1667, 0.4323], ["Ga", 0.8333, 0.5, 0.4323], ["Ga", 0.0, 0.8333, 0.4323], ["Ga", 1.0, 0.3333, 0.4323], ["N", 0.0, 0.5, 0.4186], ["N", 0.1667, 0.8333, 0.4186], ["N", 0.0, 0.0, 0.4186], ["N", 0.1667, 0.3333, 0.4186], ["N", 0.3333, 0.6667, 0.4186], ["N", 0.3333, 0.1667, 0.4186], ["N", 0.5, 0.5, 0.4186], ["N", 0.6667, 0.8333, 0.4186], ["N", 0.5, 0.0, 0.4186], ["N", 0.6667, 0.3333, 0.4186], ["N", 0.8333, 0.6667, 0.4186], ["N", 0.8333, 0.1667, 0.4186], ["Ga", 0.0, 0.5, 0.3769], ["Ga", 0.1667, 0.8333, 0.3769], ["Ga", 0.0, 0.0, 0.3769], ["Ga", 0.1667, 0.3333, 0.3769], ["Ga", 0.3333, 0.6667, 0.3769], ["Ga", 0.3333, 0.1667, 0.3769], ["Ga", 0.5, 0.5, 0.3769], ["Ga", 0.6667, 0.8333, 0.3769], ["Ga", 0.5, 0.0, 0.3769], ["Ga", 0.6667, 0.3333, 0.3769], ["Ga", 0.8333, 0.6667, 0.3769], ["Ga", 0.8333, 0.1667, 0.3769], ["N", 0.1667, 0.6667, 0.3632], ["N", 0.3333, 1.0, 0.3632], ["N", 0.1667, 0.1667, 0.3632], ["N", 0.3333, 0.5, 0.3632], ["N", 0.5, 0.8333, 0.3632], ["N", 0.5, 0.3333, 0.3632], ["N", 0.6667, 0.6667, 0.3632], ["N", 0.8333, 1.0, 0.3632], ["N", 0.6667, 0.1667, 0.3632], ["N", 0.8333, 0.5, 0.3632], ["N", 0.0, 0.8333, 0.3632], ["N", 1.0, 0.3333, 0.3632], ["H", 0.3333, 1.0, 0.3415], ["H", 0.1667, 0.1667, 0.3415], ["H", 0.3333, 0.5, 0.3415], ["H", 0.5, 0.8333, 0.3415], ["H", 0.6667, 0.6667, 0.3415], ["H", 0.6667, 0.1667, 0.3415], ["H", 0.8333, 0.5, 0.3415], ["H", 0.0, 0.8333, 0.3415], ["H", 1.0, 0.3333, 0.3415], ["Ga", 0.0009, 0.5011, 0.9986], ["Ga", 0.167, 0.8338, 0.9981], ["Ga", 0.9992, 0.9953, 0.9984], ["Ga", 0.1689, 0.3263, 0.0023], ["Ga", 0.3215, 0.6526, 0.0018], ["Ga", 0.3416, 0.1661, 0.0023], ["Ga", 0.5042, 0.5077, 0.0019], ["Ga", 0.6781, 0.8385, 0.9991], ["Ga", 0.4937, 0.9882, 0.0015], ["Ga", 0.6682, 0.3339, 0.0], ["Ga", 0.8306, 0.6604, 0.9979], ["Ga", 0.8388, 0.169, 0.0008], ["N", 0.1641, 0.6676, 0.0139], ["N", 0.3325, 0.9952, 0.0144], ["N", 0.1676, 0.1586, 0.0139], ["N", 0.3314, 0.494, 0.0153], ["N", 0.4981, 0.8218, 0.0123], ["N", 0.5047, 0.3379, 0.0139], ["N", 0.673, 0.6718, 0.0142], ["N", 0.8402, 0.0042, 0.0138], ["N", 0.6645, 0.1619, 0.013], ["N", 0.8339, 0.4967, 0.0134], ["N", 0.9984, 0.8296, 0.012], ["N", 0.0048, 0.336, 0.0132], ["Ga", 0.1657, 0.6671, 0.0553], ["Ga", 0.3325, 0.9984, 0.0558], ["Ga", 0.166, 0.1647, 0.0556], ["Ga", 0.3333, 0.4993, 0.0564], ["Ga", 0.5003, 0.8313, 0.055], ["Ga", 0.5012, 0.3343, 0.0557], ["Ga", 0.6686, 0.6681, 0.0554], ["Ga", 0.8346, 0.0004, 0.0554], ["Ga", 0.6665, 0.1665, 0.0552], ["Ga", 0.8337, 0.5001, 0.055], ["Ga", 0.9997, 0.8326, 0.0543], ["Ga", 0.0006, 0.3345, 0.0553], ["N", 0.0, 0.5, 0.069], ["N", 0.1667, 0.8333, 0.069], ["N", 0.0, 0.0, 0.069], ["N", 0.1667, 0.3333, 0.069], ["N", 0.3333, 0.6667, 0.069], ["N", 0.3333, 0.1667, 0.069], ["N", 0.5, 0.5, 0.069], ["N", 0.6667, 0.8333, 0.069], ["N", 0.5, 0.0, 0.069], ["N", 0.6667, 0.3333, 0.069], ["N", 0.8333, 0.6667, 0.069], ["N", 0.8333, 0.1667, 0.069], ["Ga", 0.0, 0.5, 0.1108], ["Ga", 0.1667, 0.8333, 0.1108], ["Ga", 0.0, 0.0, 0.1108], ["Ga", 0.1667, 0.3333, 0.1108], ["Ga", 0.3333, 0.6667, 0.1108], ["Ga", 0.3333, 0.1667, 0.1108], ["Ga", 0.5, 0.5, 0.1108], ["Ga", 0.6667, 0.8333, 0.1108], ["Ga", 0.5, 0.0, 0.1108], ["Ga", 0.6667, 0.3333, 0.1108], ["Ga", 0.8333, 0.6667, 0.1108], ["Ga", 0.8333, 0.1667, 0.1108], ["N", 0.1667, 0.6667, 0.1244], ["N", 0.3333, 1.0, 0.1244], ["N", 0.1667, 0.1667, 0.1244], ["N", 0.3333, 0.5, 0.1244], ["N", 0.5, 0.8333, 0.1244], ["N", 0.5, 0.3333, 0.1244], ["N", 0.6667, 0.6667, 0.1244], ["N", 0.8333, 1.0, 0.1244], ["N", 0.6667, 0.1667, 0.1244], ["N", 0.8333, 0.5, 0.1244], ["N", 0.0, 0.8333, 0.1244], ["N", 1.0, 0.3333, 0.1244], ["Ga", 0.1667, 0.6667, 0.1662], ["Ga", 0.3333, 1.0, 0.1662], ["Ga", 0.1667, 0.1667, 0.1662], ["Ga", 0.3333, 0.5, 0.1662], ["Ga", 0.5, 0.8333, 0.1662], ["Ga", 0.5, 0.3333, 0.1662], ["Ga", 0.6667, 0.6667, 0.1662], ["Ga", 0.8333, 1.0, 0.1662], ["Ga", 0.6667, 0.1667, 0.1662], ["Ga", 0.8333, 0.5, 0.1662], ["Ga", 0.0, 0.8333, 0.1662], ["Ga", 1.0, 0.3333, 0.1662], ["N", 0.0, 0.5, 0.1798], ["N", 0.1667, 0.8333, 0.1798], ["N", 0.0, 0.0, 0.1798], ["N", 0.1667, 0.3333, 0.1798], ["N", 0.3333, 0.6667, 0.1798], ["N", 0.3333, 0.1667, 0.1798], ["N", 0.5, 0.5, 0.1798], ["N", 0.6667, 0.8333, 0.1798], ["N", 0.5, 0.0, 0.1798], ["N", 0.6667, 0.3333, 0.1798], ["N", 0.8333, 0.6667, 0.1798], ["N", 0.8333, 0.1667, 0.1798], ["Ga", 0.0, 0.5, 0.2216], ["Ga", 0.1667, 0.8333, 0.2216], ["Ga", 0.0, 0.0, 0.2216], ["Ga", 0.1667, 0.3333, 0.2216], ["Ga", 0.3333, 0.6667, 0.2216], ["Ga", 0.3333, 0.1667, 0.2216], ["Ga", 0.5, 0.5, 0.2216], ["Ga", 0.6667, 0.8333, 0.2216], ["Ga", 0.5, 0.0, 0.2216], ["Ga", 0.6667, 0.3333, 0.2216], ["Ga", 0.8333, 0.6667, 0.2216], ["Ga", 0.8333, 0.1667, 0.2216], ["N", 0.1667, 0.6667, 0.2352], ["N", 0.3333, 1.0, 0.2352], ["N", 0.1667, 0.1667, 0.2352], ["N", 0.3333, 0.5, 0.2352], ["N", 0.5, 0.8333, 0.2352], ["N", 0.5, 0.3333, 0.2352], ["N", 0.6667, 0.6667, 0.2352], ["N", 0.8333, 1.0, 0.2352], ["N", 0.6667, 0.1667, 0.2352], ["N", 0.8333, 0.5, 0.2352], ["N", 0.0, 0.8333, 0.2352], ["N", 1.0, 0.3333, 0.2352], ["H", 0.3333, 1.0, 0.257], ["H", 0.1667, 0.1667, 0.257], ["H", 0.3333, 0.5, 0.257], ["H", 0.5, 0.8333, 0.257], ["H", 0.6667, 0.6667, 0.257], ["H", 0.6667, 0.1667, 0.257], ["H", 0.8333, 0.5, 0.257], ["H", 0.0, 0.8333, 0.257], ["H", 1.0, 0.3333, 0.257], ["O", 0.8254, 0.661, 0.6378], ["O", 0.0241, 0.6433, 0.9083], ["O", 0.6584, 0.3128, 0.9595], ["O", 0.0309, 0.6831, 0.6888], ["O", 0.329, 0.9831, 0.7825], ["O", 0.5482, 0.7353, 0.7183], ["O", 0.2074, 0.694, 0.7942], ["O", 0.8077, 0.6346, 0.9596], ["O", 0.6516, 0.138, 0.8181], ["La", 0.2417, 0.5529, 0.8784], ["Ga", 0.6273, 0.7448, 0.8033], ["O", 0.484, 0.99, 0.637], ["La", 0.9432, 0.9493, 0.8365], ["O", 0.0055, 0.5171, 0.9594], ["O", 0.3102, 0.7551, 0.9153], ["Ga", 0.1237, 0.2336, 0.7827], ["O", 0.2149, 0.7004, 0.7388], ["Ga", 0.6634, 0.1305, 0.8598], ["La", 0.3704, 0.3486, 0.6755], ["O", 0.0015, 0.4903, 0.6369], ["O", 0.1649, 0.5048, 0.6901], ["O", 0.0041, 0.7317, 0.7734], ["Ga", 0.6305, 0.8186, 0.8679], ["La", 0.0238, 0.2846, 0.7239], ["Ga", 0.0693, 0.7507, 0.8709], ["O", 0.0122, 0.0049, 0.9571], ["O", 0.1282, 0.6452, 0.8503], ["O", 0.354, 0.174, 0.6388], ["O", 0.5162, 0.824, 0.7952], ["La", 0.8579, 0.4059, 0.9191], ["O", 0.4458, 0.7475, 0.8605], ["Ga", 0.0487, 0.6879, 0.8112], ["O", 0.2893, 0.2537, 0.7962], ["La", 0.716, 0.0611, 0.7771], ["La", 0.3491, 0.6235, 0.7617], ["O", 0.4134, 0.3842, 0.7318], ["O", 0.6814, 0.797, 0.904], ["O", 0.6608, 0.1252, 0.9138], ["Ga", 0.1881, 0.6821, 0.7009], ["O", 0.1769, 0.8387, 0.9584], ["O", 0.8772, 0.3005, 0.7758], ["O", 0.1981, 0.4106, 0.8389], ["Ga", 0.5038, 0.1575, 0.6575], ["O", 0.4895, 0.5009, 0.6353], ["O", 0.1801, 0.9171, 0.8901], ["La", 0.0661, 0.9029, 0.6764], ["O", 0.7014, 0.4894, 0.9032], ["O", 0.7986, 0.8792, 0.7892], ["O", 0.6277, 0.1301, 0.6816], ["Ga", 0.1657, 0.076, 0.8844], ["O", 0.8417, 0.3764, 0.7155], ["Ga", 0.6535, 0.1453, 0.953], ["O", 0.8811, 0.5205, 0.8144], ["O", 0.6339, 0.5484, 0.6831], ["La", 0.83, 0.4714, 0.7629], ["O", 0.503, 0.5413, 0.9638], ["La", 0.5057, 0.3941, 0.932], ["La", 0.9327, 0.8786, 0.7491], ["Ga", 0.6712, 0.6729, 0.7126], ["O", 0.8561, 0.1558, 0.6409], ["O", 0.8911, 0.7253, 0.8693], ["O", 0.355, 0.8244, 0.6861], ["O", 0.7408, 0.0133, 0.8641], ["La", 0.3668, 0.8494, 0.8276], ["O", 0.065, 0.3837, 0.9124], ["Ga", 0.194, 0.8271, 0.7614], ["O", 0.5115, 0.5761, 0.7867], ["O", 0.5885, 0.3526, 0.7788], ["O", 0.3631, 0.5025, 0.915], ["O", 0.979, 0.0069, 0.8907], ["Ga", 0.3234, 0.829, 0.6486], ["O", 0.271, 0.6055, 0.9625], ["Ga", 0.1597, 0.4982, 0.6511], ["O", 0.1041, 0.1877, 0.6867], ["La", 0.9553, 0.3487, 0.8244], ["O", 0.5783, 0.1317, 0.7466], ["O", 0.9811, 0.1564, 0.8102], ["O", 0.7115, 0.8741, 0.9602], ["La", 0.8397, 0.0475, 0.9208], ["O", 0.8428, 0.8305, 0.701], ["Ga", 0.2922, 0.3175, 0.8342], ["O", 0.1696, 0.3436, 0.6371], ["Ga", 0.2051, 0.4406, 0.9391], ["O", 0.0532, 0.1188, 0.7515], ["Ga", 0.6979, 0.1921, 0.7169], ["O", 0.4982, 0.9798, 0.9615], ["O", 0.1718, 0.8395, 0.6369], ["Ga", 0.1888, 0.1425, 0.9486], ["O", 0.7981, 0.3202, 0.8648], ["La", 0.3719, 0.146, 0.7398], ["O", 0.6509, 0.3189, 0.6391], ["O", 0.2768, 0.1848, 0.913], ["Ga", 0.6565, 0.6441, 0.6488], ["Ga", 0.5402, 0.4697, 0.7607], ["O", 0.8326, 0.1848, 0.9612], ["O", 0.3103, 0.661, 0.6357], ["Ga", 0.0182, 0.1664, 0.6521], ["La", 0.4559, 0.184, 0.8141], ["O", 0.4705, 0.0542, 0.8634], ["O", 0.6559, 0.8077, 0.6404], ["O", 0.4161, 0.1801, 0.6911], ["O", 0.0965, 0.8491, 0.8311], ["La", 0.3842, 0.99, 0.9151], ["O", 0.194, 0.1342, 0.8479], ["O", 0.4747, 0.3696, 0.8441], ["O", 0.6861, 0.7354, 0.8398], ["O", 0.1616, 0.9309, 0.7309], ["O", 0.788, 0.0862, 0.7223], ["La", 0.5001, 0.731, 0.9392], ["La", 0.8824, 0.7576, 0.9213], ["La", 0.8327, 0.4818, 0.67], ["O", 0.7164, 0.6041, 0.7444], ["O", 0.016, 0.0097, 0.6375], ["O", 0.3539, 0.1687, 0.963], ["La", 0.6321, 0.9215, 0.6835], ["Ga", 0.1497, 0.6788, 0.9409], ["O", 0.1644, 0.4005, 0.7648], ["La", 0.7157, 0.5122, 0.8538], ["O", 0.1798, 0.2994, 0.9625]]}, "structure_after_r2scan": {"lattice_angstrom": [[9.567, 5.524, 0.0], [-9.567, 5.524, 0.0], [0.0, 0.0, 46.883]], "sites_fractional": [["Ga", 0.9987, 0.4994, 0.5977], ["Ga", 0.1658, 0.8343, 0.5972], ["Ga", 0.002, 0.9993, 0.5987], ["Ga", 0.1701, 0.3374, 0.5964], ["Ga", 0.334, 0.6679, 0.5969], ["Ga", 0.3358, 0.167, 0.6007], ["Ga", 0.4982, 0.4977, 0.5962], ["Ga", 0.6693, 0.8325, 0.5985], ["Ga", 0.5015, 0.0019, 0.598], ["Ga", 0.6644, 0.3331, 0.5991], ["Ga", 0.8365, 0.6664, 0.5977], ["Ga", 0.8379, 0.1662, 0.601], ["N", 0.1659, 0.6664, 0.5841], ["N", 0.3351, 0.0017, 0.5846], ["N", 0.1701, 0.169, 0.5854], ["N", 0.3338, 0.5029, 0.5836], ["N", 0.5023, 0.8346, 0.5852], ["N", 0.4992, 0.3316, 0.5842], ["N", 0.6682, 0.6661, 0.5842], ["N", 0.8349, 1.0, 0.5853], ["N", 0.6713, 0.1671, 0.5862], ["N", 0.8324, 0.4978, 0.5847], ["N", 0.0002, 0.8341, 0.5843], ["N", 0.9999, 0.3323, 0.5848], ["Ga", 0.1662, 0.6666, 0.5428], ["Ga", 0.3338, 0.001, 0.5432], ["Ga", 0.1678, 0.1667, 0.5435], ["Ga", 0.3333, 0.5004, 0.5423], ["Ga", 0.5007, 0.8339, 0.5432], ["Ga", 0.4997, 0.3323, 0.5431], ["Ga", 0.6672, 0.667, 0.5429], ["Ga", 0.8337, 0.0005, 0.5436], ["Ga", 0.6681, 0.167, 0.5439], ["Ga", 0.8328, 0.4995, 0.5432], ["Ga", 0.9998, 0.8336, 0.5429], ["Ga", 0.9992, 0.3326, 0.5432], ["N", 0.0, 0.5, 0.5294], ["N", 0.1667, 0.8333, 0.5294], ["N", 0.0, 0.0, 0.5294], ["N", 0.1667, 0.3333, 0.5294], ["N", 0.3333, 0.6667, 0.5294], ["N", 0.3333, 0.1667, 0.5294], ["N", 0.5, 0.5, 0.5294], ["N", 0.6667, 0.8333, 0.5294], ["N", 0.5, 0.0, 0.5294], ["N", 0.6667, 0.3333, 0.5294], ["N", 0.8333, 0.6667, 0.5294], ["N", 0.8333, 0.1667, 0.5294], ["Ga", 0.0, 0.5, 0.4877], ["Ga", 0.1667, 0.8333, 0.4877], ["Ga", 0.0, 0.0, 0.4877], ["Ga", 0.1667, 0.3333, 0.4877], ["Ga", 0.3333, 0.6667, 0.4877], ["Ga", 0.3333, 0.1667, 0.4877], ["Ga", 0.5, 0.5, 0.4877], ["Ga", 0.6667, 0.8333, 0.4877], ["Ga", 0.5, 0.0, 0.4877], ["Ga", 0.6667, 0.3333, 0.4877], ["Ga", 0.8333, 0.6667, 0.4877], ["Ga", 0.8333, 0.1667, 0.4877], ["N", 0.1667, 0.6667, 0.474], ["N", 0.3333, 1.0, 0.474], ["N", 0.1667, 0.1667, 0.474], ["N", 0.3333, 0.5, 0.474], ["N", 0.5, 0.8333, 0.474], ["N", 0.5, 0.3333, 0.474], ["N", 0.6667, 0.6667, 0.474], ["N", 0.8333, 1.0, 0.474], ["N", 0.6667, 0.1667, 0.474], ["N", 0.8333, 0.5, 0.474], ["N", 0.0, 0.8333, 0.474], ["N", 1.0, 0.3333, 0.474], ["Ga", 0.1667, 0.6667, 0.4323], ["Ga", 0.3333, 1.0, 0.4323], ["Ga", 0.1667, 0.1667, 0.4323], ["Ga", 0.3333, 0.5, 0.4323], ["Ga", 0.5, 0.8333, 0.4323], ["Ga", 0.5, 0.3333, 0.4323], ["Ga", 0.6667, 0.6667, 0.4323], ["Ga", 0.8333, 1.0, 0.4323], ["Ga", 0.6667, 0.1667, 0.4323], ["Ga", 0.8333, 0.5, 0.4323], ["Ga", 0.0, 0.8333, 0.4323], ["Ga", 1.0, 0.3333, 0.4323], ["N", 0.0, 0.5, 0.4186], ["N", 0.1667, 0.8333, 0.4186], ["N", 0.0, 0.0, 0.4186], ["N", 0.1667, 0.3333, 0.4186], ["N", 0.3333, 0.6667, 0.4186], ["N", 0.3333, 0.1667, 0.4186], ["N", 0.5, 0.5, 0.4186], ["N", 0.6667, 0.8333, 0.4186], ["N", 0.5, 0.0, 0.4186], ["N", 0.6667, 0.3333, 0.4186], ["N", 0.8333, 0.6667, 0.4186], ["N", 0.8333, 0.1667, 0.4186], ["Ga", 0.0, 0.5, 0.3769], ["Ga", 0.1667, 0.8333, 0.3769], ["Ga", 0.0, 0.0, 0.3769], ["Ga", 0.1667, 0.3333, 0.3769], ["Ga", 0.3333, 0.6667, 0.3769], ["Ga", 0.3333, 0.1667, 0.3769], ["Ga", 0.5, 0.5, 0.3769], ["Ga", 0.6667, 0.8333, 0.3769], ["Ga", 0.5, 0.0, 0.3769], ["Ga", 0.6667, 0.3333, 0.3769], ["Ga", 0.8333, 0.6667, 0.3769], ["Ga", 0.8333, 0.1667, 0.3769], ["N", 0.1667, 0.6667, 0.3632], ["N", 0.3333, 1.0, 0.3632], ["N", 0.1667, 0.1667, 0.3632], ["N", 0.3333, 0.5, 0.3632], ["N", 0.5, 0.8333, 0.3632], ["N", 0.5, 0.3333, 0.3632], ["N", 0.6667, 0.6667, 0.3632], ["N", 0.8333, 1.0, 0.3632], ["N", 0.6667, 0.1667, 0.3632], ["N", 0.8333, 0.5, 0.3632], ["N", 0.0, 0.8333, 0.3632], ["N", 1.0, 0.3333, 0.3632], ["H", 0.3333, 1.0, 0.3415], ["H", 0.1667, 0.1667, 0.3415], ["H", 0.3333, 0.5, 0.3415], ["H", 0.5, 0.8333, 0.3415], ["H", 0.6667, 0.6667, 0.3415], ["H", 0.6667, 0.1667, 0.3415], ["H", 0.8333, 0.5, 0.3415], ["H", 0.0, 0.8333, 0.3415], ["H", 1.0, 0.3333, 0.3415], ["Ga", 0.0006, 0.5038, 0.9993], ["Ga", 0.1667, 0.8378, 0.9998], ["Ga", 0.9966, 0.9971, 0.9985], ["Ga", 0.167, 0.3303, 0.0018], ["Ga", 0.3203, 0.6552, 0.0017], ["Ga", 0.3385, 0.1679, 0.0012], ["Ga", 0.502, 0.5101, 0.0014], ["Ga", 0.6761, 0.8344, 0.999], ["Ga", 0.4948, 0.9912, 0.0012], ["Ga", 0.6652, 0.336, 0.0006], ["Ga", 0.8311, 0.6608, 0.9982], ["Ga", 0.836, 0.169, 0.0001], ["N", 0.1632, 0.67, 0.0146], ["N", 0.3348, 0.0006, 0.0144], ["N", 0.166, 0.1621, 0.0134], ["N", 0.3297, 0.496, 0.0153], ["N", 0.4979, 0.8241, 0.0122], ["N", 0.5007, 0.339, 0.0137], ["N", 0.6723, 0.6696, 0.0145], ["N", 0.8365, 0.0042, 0.0137], ["N", 0.6637, 0.1642, 0.0132], ["N", 0.8328, 0.4972, 0.0138], ["N", 0.9966, 0.832, 0.0126], ["N", 0.0019, 0.3364, 0.0131], ["Ga", 0.1657, 0.6672, 0.0556], ["Ga", 0.3332, 0.9996, 0.0557], ["Ga", 0.166, 0.1653, 0.0553], ["Ga", 0.3331, 0.4995, 0.0562], ["Ga", 0.5002, 0.8316, 0.0548], ["Ga", 0.5004, 0.3345, 0.0554], ["Ga", 0.6684, 0.6677, 0.0554], ["Ga", 0.8341, 0.0005, 0.0551], ["Ga", 0.6665, 0.1667, 0.0551], ["Ga", 0.8335, 0.5003, 0.0551], ["Ga", 0.9989, 0.8329, 0.0545], ["Ga", 0.0001, 0.3343, 0.0551], ["N", 0.0, 0.5, 0.069], ["N", 0.1667, 0.8333, 0.069], ["N", 0.0, 0.0, 0.069], ["N", 0.1667, 0.3333, 0.069], ["N", 0.3333, 0.6667, 0.069], ["N", 0.3333, 0.1667, 0.069], ["N", 0.5, 0.5, 0.069], ["N", 0.6667, 0.8333, 0.069], ["N", 0.5, 0.0, 0.069], ["N", 0.6667, 0.3333, 0.069], ["N", 0.8333, 0.6667, 0.069], ["N", 0.8333, 0.1667, 0.069], ["Ga", 0.0, 0.5, 0.1108], ["Ga", 0.1667, 0.8333, 0.1108], ["Ga", 0.0, 0.0, 0.1108], ["Ga", 0.1667, 0.3333, 0.1108], ["Ga", 0.3333, 0.6667, 0.1108], ["Ga", 0.3333, 0.1667, 0.1108], ["Ga", 0.5, 0.5, 0.1108], ["Ga", 0.6667, 0.8333, 0.1108], ["Ga", 0.5, 0.0, 0.1108], ["Ga", 0.6667, 0.3333, 0.1108], ["Ga", 0.8333, 0.6667, 0.1108], ["Ga", 0.8333, 0.1667, 0.1108], ["N", 0.1667, 0.6667, 0.1244], ["N", 0.3333, 1.0, 0.1244], ["N", 0.1667, 0.1667, 0.1244], ["N", 0.3333, 0.5, 0.1244], ["N", 0.5, 0.8333, 0.1244], ["N", 0.5, 0.3333, 0.1244], ["N", 0.6667, 0.6667, 0.1244], ["N", 0.8333, 1.0, 0.1244], ["N", 0.6667, 0.1667, 0.1244], ["N", 0.8333, 0.5, 0.1244], ["N", 0.0, 0.8333, 0.1244], ["N", 1.0, 0.3333, 0.1244], ["Ga", 0.1667, 0.6667, 0.1662], ["Ga", 0.3333, 1.0, 0.1662], ["Ga", 0.1667, 0.1667, 0.1662], ["Ga", 0.3333, 0.5, 0.1662], ["Ga", 0.5, 0.8333, 0.1662], ["Ga", 0.5, 0.3333, 0.1662], ["Ga", 0.6667, 0.6667, 0.1662], ["Ga", 0.8333, 1.0, 0.1662], ["Ga", 0.6667, 0.1667, 0.1662], ["Ga", 0.8333, 0.5, 0.1662], ["Ga", 0.0, 0.8333, 0.1662], ["Ga", 1.0, 0.3333, 0.1662], ["N", 0.0, 0.5, 0.1798], ["N", 0.1667, 0.8333, 0.1798], ["N", 0.0, 0.0, 0.1798], ["N", 0.1667, 0.3333, 0.1798], ["N", 0.3333, 0.6667, 0.1798], ["N", 0.3333, 0.1667, 0.1798], ["N", 0.5, 0.5, 0.1798], ["N", 0.6667, 0.8333, 0.1798], ["N", 0.5, 0.0, 0.1798], ["N", 0.6667, 0.3333, 0.1798], ["N", 0.8333, 0.6667, 0.1798], ["N", 0.8333, 0.1667, 0.1798], ["Ga", 0.0, 0.5, 0.2216], ["Ga", 0.1667, 0.8333, 0.2216], ["Ga", 0.0, 0.0, 0.2216], ["Ga", 0.1667, 0.3333, 0.2216], ["Ga", 0.3333, 0.6667, 0.2216], ["Ga", 0.3333, 0.1667, 0.2216], ["Ga", 0.5, 0.5, 0.2216], ["Ga", 0.6667, 0.8333, 0.2216], ["Ga", 0.5, 0.0, 0.2216], ["Ga", 0.6667, 0.3333, 0.2216], ["Ga", 0.8333, 0.6667, 0.2216], ["Ga", 0.8333, 0.1667, 0.2216], ["N", 0.1667, 0.6667, 0.2352], ["N", 0.3333, 1.0, 0.2352], ["N", 0.1667, 0.1667, 0.2352], ["N", 0.3333, 0.5, 0.2352], ["N", 0.5, 0.8333, 0.2352], ["N", 0.5, 0.3333, 0.2352], ["N", 0.6667, 0.6667, 0.2352], ["N", 0.8333, 1.0, 0.2352], ["N", 0.6667, 0.1667, 0.2352], ["N", 0.8333, 0.5, 0.2352], ["N", 0.0, 0.8333, 0.2352], ["N", 1.0, 0.3333, 0.2352], ["H", 0.3333, 1.0, 0.257], ["H", 0.1667, 0.1667, 0.257], ["H", 0.3333, 0.5, 0.257], ["H", 0.5, 0.8333, 0.257], ["H", 0.6667, 0.6667, 0.257], ["H", 0.6667, 0.1667, 0.257], ["H", 0.8333, 0.5, 0.257], ["H", 0.0, 0.8333, 0.257], ["H", 1.0, 0.3333, 0.257], ["O", 0.8285, 0.6597, 0.637], ["O", 0.0053, 0.6725, 0.9119], ["O", 0.6486, 0.3187, 0.9606], ["O", 0.0064, 0.677, 0.6937], ["O", 0.3065, 0.0136, 0.7828], ["O", 0.5632, 0.7608, 0.7006], ["O", 0.1813, 0.7244, 0.8002], ["O", 0.8199, 0.6341, 0.9598], ["O", 0.5731, 0.1263, 0.8221], ["La", 0.2252, 0.5873, 0.8793], ["Ga", 0.6113, 0.7751, 0.8021], ["O", 0.4882, 0.9937, 0.6385], ["La", 0.924, 0.9798, 0.8367], ["O", 0.0082, 0.5236, 0.9601], ["O", 0.2909, 0.7687, 0.9165], ["Ga", 0.0944, 0.2554, 0.7852], ["O", 0.2082, 0.7173, 0.7433], ["Ga", 0.6294, 0.1596, 0.863], ["La", 0.3774, 0.369, 0.6758], ["O", 0.9991, 0.4924, 0.6373], ["O", 0.1573, 0.5189, 0.691], ["O", 0.9914, 0.7673, 0.774], ["Ga", 0.6136, 0.857, 0.8671], ["La", 0.0267, 0.3003, 0.7225], ["Ga", 0.0413, 0.7736, 0.8744], ["O", 0.0059, 0.0094, 0.9577], ["O", 0.0831, 0.6549, 0.8543], ["O", 0.3549, 0.1744, 0.6396], ["O", 0.4907, 0.847, 0.7992], ["La", 0.8354, 0.4444, 0.9227], ["O", 0.4274, 0.785, 0.8624], ["Ga", 0.022, 0.7251, 0.8129], ["O", 0.2757, 0.3158, 0.7958], ["La", 0.6818, 0.0822, 0.7817], ["La", 0.2875, 0.6164, 0.7789], ["O", 0.3919, 0.4033, 0.7284], ["O", 0.6729, 0.8479, 0.9032], ["O", 0.6589, 0.163, 0.913], ["Ga", 0.1727, 0.689, 0.7052], ["O", 0.1804, 0.855, 0.9609], ["O", 0.8144, 0.3208, 0.7865], ["O", 0.196, 0.4681, 0.8354], ["Ga", 0.5099, 0.1689, 0.6582], ["O", 0.4933, 0.5096, 0.635], ["O", 0.1619, 0.9409, 0.8922], ["La", 0.0795, 0.9041, 0.6773], ["O", 0.6773, 0.518, 0.9054], ["O", 0.7794, 0.9117, 0.7875], ["O", 0.6477, 0.1576, 0.681], ["Ga", 0.1661, 0.1035, 0.8811], ["O", 0.8349, 0.3859, 0.7193], ["Ga", 0.6512, 0.1567, 0.9523], ["O", 0.8534, 0.5611, 0.8152], ["O", 0.6476, 0.556, 0.6822], ["La", 0.8107, 0.4965, 0.763], ["O", 0.4983, 0.5524, 0.9638], ["La", 0.4754, 0.4034, 0.9303], ["La", 0.9203, 0.9126, 0.7481], ["Ga", 0.6815, 0.6971, 0.7077], ["O", 0.8635, 0.1551, 0.6404], ["O", 0.8686, 0.7607, 0.874], ["O", 0.3042, 0.8509, 0.6879], ["O", 0.7239, 0.0538, 0.863], ["La", 0.3521, 0.9007, 0.8314], ["O", 0.0417, 0.3954, 0.9118], ["Ga", 0.1799, 0.8536, 0.7614], ["O", 0.4992, 0.6099, 0.7837], ["O", 0.5579, 0.373, 0.7735], ["O", 0.3428, 0.5198, 0.9146], ["O", 0.9816, 0.0579, 0.8852], ["Ga", 0.3237, 0.8366, 0.6504], ["O", 0.27, 0.6177, 0.9631], ["Ga", 0.1597, 0.5099, 0.652], ["O", 0.1098, 0.202, 0.6869], ["La", 0.9336, 0.3909, 0.828], ["O", 0.5635, 0.1377, 0.7462], ["O", 0.9591, 0.187, 0.8132], ["O", 0.7072, 0.8506, 0.9605], ["La", 0.8462, 0.1079, 0.9122], ["O", 0.856, 0.8588, 0.699], ["Ga", 0.2829, 0.366, 0.8345], ["O", 0.1738, 0.3562, 0.6373], ["Ga", 0.183, 0.4538, 0.9389], ["O", 0.063, 0.1464, 0.7535], ["Ga", 0.6934, 0.1988, 0.7184], ["O", 0.5017, 0.9863, 0.9611], ["O", 0.1694, 0.8369, 0.6361], ["Ga", 0.1747, 0.153, 0.948], ["O", 0.7633, 0.3493, 0.8639], ["La", 0.3657, 0.1676, 0.7385], ["O", 0.6524, 0.3249, 0.6381], ["O", 0.2587, 0.2046, 0.9126], ["Ga", 0.6633, 0.65, 0.6478], ["Ga", 0.5194, 0.5021, 0.7565], ["O", 0.8244, 0.1825, 0.9608], ["O", 0.3139, 0.6701, 0.6371], ["Ga", 0.0326, 0.1755, 0.6515], ["La", 0.4315, 0.2279, 0.8122], ["O", 0.4418, 0.0803, 0.8716], ["O", 0.6715, 0.8154, 0.6379], ["O", 0.4387, 0.2123, 0.6916], ["O", 0.0764, 0.8812, 0.8346], ["La", 0.3607, 0.0065, 0.9193], ["O", 0.2044, 0.1772, 0.8456], ["O", 0.4657, 0.42, 0.8434], ["O", 0.6711, 0.7732, 0.8393], ["O", 0.1527, 0.9504, 0.7296], ["O", 0.7958, 0.1049, 0.7245], ["La", 0.4923, 0.7498, 0.9388], ["La", 0.8514, 0.7865, 0.9266], ["La", 0.8265, 0.4777, 0.6715], ["O", 0.7014, 0.6338, 0.7428], ["O", 0.0246, 0.0164, 0.6377], ["O", 0.3402, 0.1717, 0.9616], ["La", 0.6888, 0.9631, 0.6778], ["Ga", 0.1353, 0.6947, 0.942], ["O", 0.0963, 0.4081, 0.7674], ["La", 0.7001, 0.5517, 0.8555], ["O", 0.1712, 0.3121, 0.9616]]}, "definitions": "The barrier for holes is the channel's valence edge less the insulator's, and that for electrons is the insulator's conduction edge less the channel's. By our own rule, the glass's valence edge passes over one filled level for every 20 anions, which in oxides usually puts it 0.2 to 0.7 eV under the highest, and with nitrogen can put it further. Its conduction edge passes over up to as many empty levels that are spread over fewer than ten atoms.", "run_times": ["r²SCAN and HSE06 on the channel's crystal (4 atoms): 11 s on 16 vCPUs (Intel Xeon).", "melt, quench and vibrations of the glass with PET-MAD, 6 runs (105 atoms): 1,977 to 2,139 s each on 4 vCPUs (AMD EPYC).", "r²SCAN relaxation of the glass in the DFT code, 6 runs (105 atoms): 121 to 1,697 s each on 16 vCPUs (AMD EPYC).", "levels of the glass in the DFT code, once with HSE06 and twice with dielectric-dependent PBE0, 6 runs (105 atoms): 342 to 593 s each on 16 vCPUs (AMD EPYC, Intel Xeon).", "melt and quench of the insulator on the channel with PET-MAD, 10 runs (287 atoms): 751 to 4,426 s each on 16 vCPUs (AMD EPYC, Intel Xeon).", "r²SCAN relaxation of the stack in the DFT code, 10 runs (377 atoms): 345 to 1,064 s each on 16 vCPUs (AMD EPYC, Intel Xeon)."]}